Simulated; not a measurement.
{"formula": "Cs2RbOsO4", "space_group": "C2", "property": "magnetic ordering temperature, exchange couplings and magnons", "method": {"name": "r²SCAN fit to collinear orders' energies, with a classical Monte Carlo", "program": "The DFT code and UppASD 6.0.2", "known_error": "On insulators in our tests, it came within a quarter of the measured ordering temperature for 8 of 17, and was mostly too high."}, "notes": ["These values belong to the calculated collinear order, which may well not be the real one, and another order would have others.", "The couplings are from the energies of collinear orders, with the relaxed crystal held. 18 runs were made, in cells of up to 32 atoms. The k-meshes have 27 to 63 points.", "The model leaves out anisotropy, which can hold a collinear order against a small gain.", "The Curie–Weiss temperature is much rougher than an ordering temperature, and can have the wrong sign where couplings compete.", "A coupling's neighbours are the number of such pairs that an atom of its first site has, on average.", "With the same couplings, quantum spins S would have mean-field and Curie–Weiss temperatures (S + 1)/S times as large as these classical ones.", "The values leave out spin–orbit coupling.", "The remaining notes are on the crystal's structure and ground state.", "The magnetic orders were compared without spin–orbit coupling, which is strong on Os, and can change which is lowest.", "r²SCAN can choose the wrong magnetic order, or give one to a crystal that really has none."], "caution": "Some of these results are doubtful; see the notes after them.", "values": {"curie_temperature_K": null, "mean_field_temperature_K": null, "curie_weiss_temperature_K": 1.1, "model_keeps_the_order": false, "magnon_bandwidth_meV": null, "mean_spins_with_what_they_induce_μB": {"Os": 1.0}, "chief_couplings": [{"pair": "Os–Os", "distance_Å": 6.1, "neighbours": 4, "J_meV": 0.0}, {"pair": "Os–Os", "distance_Å": 6.25, "neighbours": 4, "J_meV": 0.1}, {"pair": "Os–Os", "distance_Å": 6.73, "neighbours": 2, "J_meV": -0.05}, {"pair": "Os–Os", "distance_Å": 6.76, "neighbours": 2, "J_meV": -0.03}, {"pair": "Os–Os", "distance_Å": 7.86, "neighbours": 2, "J_meV": -0.02}, {"pair": "Os–Os", "distance_Å": 9.34, "neighbours": 2, "J_meV": 0.04}]}, "structure": {"cell": {"a": 9.339, "b": 7.857, "c": 6.731, "beta": 133.71}, "sites": [["Cs", "2a", 0, 0, 0], ["Cs", "2b", 0, 0.7409, 0.5], ["Rb", "2a", 0, 0.499, 0], ["Os", "2b", 0, 0.2522, 0.5], ["O", "4c", 0.1783, 0.2961, 0.4808], ["O", "4c", 0.2017, 0.2302, 0.8844]], "relaxed_in": "r²SCAN", "starting_structure": "a calculated one from the Alexandria database"}, "ground_state": {"method": "r²SCAN", "program": "dft", "energy_above_hull_meV_per_atom": 6, "magnetic_order": "ferromagnetic", "kind_of_order_is_decided_in_this_method": false}, "notes_on_the_results": {"notes": ["They are fitted to E = −Σ J e·e over pairs of unit vectors, so a positive J favours parallel spins. There are 6 couplings, out to 9.3 Å, which take in those of longer bonds. The fit misses the energies by 0.00 meV per spin, where those energies span 0.56 meV per spin. One of the orders lies 0.17 meV per spin below the calculated order.", "All of one atom's couplings add up to: Os +0.28 meV.", "Cooled in UppASD, the model ends in another collinear order, 0.17 meV per spin below this order. That gain is 54.4% of the cooled state's energy. In that state the Os–Os pairs at 6.73 Å that are parallel in this order have a mean cosine of −1.00, and the Os–Os pairs at 6.76 Å that are parallel in this order have a mean cosine of −1.00.", "In a classical Monte Carlo (UppASD) the cooled state orders at 1.9 K, against 2.4 K in mean field. Since that state isn't the collinear order that was calculated, neither of its temperatures is given as a value.", "The remaining notes are on the crystal's structure and ground state.", "The crystal's relaxation began in space group I-4 with 8 atoms in the primitive cell, and didn't keep that symmetry.", "The magnetic order is undecided, since the lowest states are too close to rank with confidence.", "Without a U, the gap in r²SCAN of a compound with moments on an open d shell can be several times too narrow."]}, "run_times": {"this_property": ["r²SCAN single point, 18 runs (spin-polarised): from 8 s (16 atoms, 63 k-points) to 37 s (32 atoms, 30 k-points) on 16 vCPUs, summing to 5.9 min.", "UppASD, classical Heisenberg Monte Carlo temperature scan with the model's ground state (1 spin and 8 couplings per cell, supercells of some thousands of spins): 31 s on 16 vCPUs (AMD EPYC).", "Together these used 1.7 vCPU-hours."]}}